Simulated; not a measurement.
{"formula": "Rb5NdO4", "space_group": "Pmmn", "property": "relaxed structure and formation energy", "method": {"name": "r²SCAN+rVV10", "program": "our DFT code"}, "notes": ["A learned potential took the relaxation's first steps, and DFT finished it. No distortion of lower symmetry was looked for, except any that an order of spins or orbitals brings, so the crystal may be unstable against one.", "The hull is built from a list of measured and predicted phases of these elements, in the same method. Most of those were relaxed by a learned potential and then loosely by DFT, which in a few left the potential's cell as it was.", "A label such as Rb1 counts that element's sites, in the structure's order.", "The formation energy is relative to bcc Rb, double hcp Nd and O₂ molecules.", "Our list of phases has no other structure of this formula, so none was compared.", "Nd is calculated as trivalent, with its 4f electrons held in the core, so their moment and levels are left out. Its PAW file is pslibrary's, regenerated with an added f projector that was set by agreement with VASP.", "Holding 4f in the core leaves false steps in formation energy from one lanthanide to the next. In our tests against measurement, and relative to La₂O₃, the sesquioxides in plain r²SCAN are bound too weakly by 0.4 eV for each Pr, 0.25 for Nd and 0.1 for Sm, and too strongly by up to 0.1 for Tb to Er and 0.2 for Tm. Gd's and Lu's, with 4f in the valence, are 0.15 and 0.2 too weak on that scale. The steps are smaller in alloys. The energy above the hull mostly cancels these steps. A frozen 4f shell overstates the lanthanides' contraction. In our r²SCAN tests against measured cells, insulators' volumes were typically 2% too large with Pr or Nd and 1 to 2% too small with Dy to Tm, against 0.5% too large with Y, La or Lu.", "The gap in r²SCAN+rVV10 is typically 20 to 30% too narrow, by our tests."], "structure": {"origin_choice": 2, "cell": {"a": 8.597, "b": 9.019, "c": 6.567}, "sites": [["Rb", "2a", 0.25, 0.25, 0.1751], ["Rb", "8g", 0.0136, 0.5606, 0.2587], ["Nd", "2b", 0.25, 0.75, 0.7846], ["O", "4e", 0.25, 0.5379, 0.9698], ["O", "4f", 0.527, 0.25, 0.3959]], "relaxed_in": "r²SCAN+rVV10", "before_relaxation": {"source": "a calculated one from the Alexandria database", "space_group": "Pmmn", "origin_choice": 2, "cell": {"a": 8.715, "b": 9.261, "c": 6.682}, "sites": [["Rb", "2a", 0.25, 0.25, 0.1811], ["Rb", "8g", 0.0127, 0.561, 0.2574], ["Nd", "2b", 0.25, 0.75, 0.784], ["O", "4e", 0.25, 0.542, 0.9682], ["O", "4f", 0.5289, 0.25, 0.395]]}}, "values": {"formation_energy_eV_per_atom": -1.785, "energy_above_hull_meV_per_atom": 28, "band_gap_eV": 1.94, "gap_is_direct": true, "least_direct_gap_eV": 1.94, "density_g_per_cm3": 4.15, "volume_Å3_per_atom": 25.46, "magnetic_order_without_4f_moments": "none", "dimensions_of_bonding": 3, "is_polar": false, "nearest_neighbours_Å": {"Nd–O": 2.25, "Rb–O": 2.79}, "neighbours": {"Rb1": "4 O (2 at 2.79 and 2 at 2.93 Å) [RbO₄ tetrahedron, angles 104 to 125°]", "Rb2": "4 O at 2.79 to 2.96 Å [RbO₄, with angles of 77 to 130°]", "Nd": "4 O (2 at 2.25 and 2 at 2.27 Å) [NdO₄ tetrahedron, angles 106 to 117°]", "O1": "1 Nd at 2.27 Å and 5 Rb (2 at 2.79, 2 at 2.86 and 1 at 2.93 Å)", "O2": "1 Nd at 2.25 Å and 5 Rb (1 at 2.79, 2 at 2.84 and 2 at 2.96 Å)"}, "shortest_distances_of_other_pairs_Å": {"Rb–Rb": 3.36, "Rb–Nd": 3.61}, "lowest_mixture_of_other_formulas": [{"formula": "Rb2O", "space_group": "Fm-3m", "share_of_atoms": 0.6, "formation_energy_eV_per_atom": -1.123, "structure_is_from": "the Materials Project"}, {"formula": "RbNdO2", "space_group": "R-3m", "share_of_atoms": 0.4, "formation_energy_eV_per_atom": -2.847, "structure_is_from": "the Materials Project"}], "energy_above_that_mixture_meV_per_atom": 28}, "notes_on_the_results": {"notes": ["The relaxed crystal is itself among the listed phases, one from Alexandria.", "No moments survive from a start with parallel spins.", "The band gap is direct, at Γ."], "on_the_method": {"known_error": "On compounds with a large volume per atom in our tests, it missed measured formation enthalpies by 0.06 eV per atom and volumes by 1.7% on average. Its competing phases and elements may have used any of our builds. Put on one zero, their energies agreed within 0.13 meV per atom in nine of ten, but about one magnetic run in fifty ended in another state."}}, "run_times": {"relaxation_and_ground_state": ["The learned potential PET-OMat, first guess at the structure, which DFT may not use (20 atoms): 9 s on 4 vCPUs (Intel Xeon).", "Our DFT code, r²SCAN+rVV10 single point (20 atoms, 24 k-points, spin-polarised): 53 s on 4 vCPUs (Intel Xeon).", "Our DFT code, r²SCAN+rVV10 single point (20 atoms, 72 k-points): 12 s on 16 vCPUs (Intel Xeon).", "Our DFT code, r²SCAN+rVV10 relaxation (20 atoms, 24 k-points, 6 steps): 11 s on 16 vCPUs (Intel Xeon).", "Our DFT code, r²SCAN+rVV10 single point with band energies (20 atoms, 24 k-points, bands at 57 k-points): 26 s on 16 vCPUs (Intel Xeon).", "Our DFT code, r²SCAN+rVV10 single point with band energies (20 atoms, 24 k-points, bands at 4 k-points): 26 s on 4 vCPUs (Intel Xeon).", "Together these used 19 vCPU-minutes."]}}